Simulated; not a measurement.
{"series": "On fluorinated β-Ga₂O₃(010), with 11.6 F per nm², one Ga atom takes one CH₃COO after another", "what_changes": "their number", "about": "These values are gathered from the members' own records, and the series may have further members that aren't given here. A pair of members is compared in the methods that have both. The methods disagree on it if two put it in opposite orders, each by more than any stated margin, and it's otherwise too close to tell if one is within that margin. Signs are counted likewise. A percentage is null where the mean size is within the margin. Agreement between methods doesn't show that they're right.", "quantities": [{"quantity": "the energy to take up the last ligand from its acid, in eV", "methods_and_checks": ["A model of a step in thermal atomic layer etching. Materials and reagents are varied systematically, so this pair needn't be a known or workable etch. Each value is the energy of its equation's right side less the left, so a large positive one is a very unfavourable step. What isn't in square brackets is a gas. Each gas is the one written molecule, though some would condense or form dimers, as those of Al and Ga do strongly. Plane-wave PAW DFT, with no zero-point terms. Learned potentials proposed the structures, r²SCAN+rVV10 converged them, and any other method is a single point on those. RPBE has no dispersion term, so can put a state that dispersion binds, as it does a large adsorbed molecule, far too high. This sort missed our check against the temperatures at which chlorosilanes and TiCl₄ begin to etch fluoride powders, which tests only an order. Over 17 cases, the energy of an atom's whole removal from one flat face in r²SCAN+rVV10 put 28 of 38 like pairs (74%) in the measured order, where the mark was 75% and chance gives 50%. Those cases rest on seven slabs, and no other ligand or sort of surface was tested. With two or more ligands on the atom, one search alone can miss a far lower form. "], "members": [{"member": "1", "note": "[surface] + CH₃COOH → [Ga with 1 CH₃COO] + HF. The whole face can rebuild to a lower form.", "r²SCAN+rVV10": -1.18, "HSE06-D3(BJ)": -1.16, "rev-vdW-DF2": -1.0, "RPBE": -0.54, "ωB97M-V": -1.19}, {"member": "2", "note": "[Ga with 1 CH₃COO] + CH₃COOH → [Ga with 2 CH₃COO] + HF. By a learned potential, the surface with 2 CH₃COO on its Ga atom and 2 F fewer is metastable by about 0.3 eV. The whole face can rebuild to a lower form.", "r²SCAN+rVV10": -0.69, "HSE06-D3(BJ)": -0.68, "rev-vdW-DF2": -0.56, "RPBE": 0.04, "ωB97M-V": -0.7}, {"member": "3", "note": "[Ga with 2 CH₃COO] + CH₃COOH → [Ga with 3 CH₃COO] + HF. By a learned potential, the surface with 3 CH₃COO on its Ga atom and 3 F fewer is metastable by about 1.2 eV. The whole face can rebuild to a lower form.", "r²SCAN+rVV10": 0.26, "HSE06-D3(BJ)": 0.27, "rev-vdW-DF2": 0.35, "RPBE": 0.94, "ωB97M-V": 0.23}], "agreement": {"margin": 0.03, "all methods but RPBE": {"on_each_member's_sign": {"agree": 3, "disagree": 0}, "on_each_pair's_order": {"agree": 3, "disagree": 0}}, "all methods": {"on_each_member's_sign": {"agree": 2, "disagree": 1}, "on_each_pair's_order": {"agree": 3, "disagree": 0}}, "HSE06-D3(BJ) against r²SCAN+rVV10": {"on_each_member's_sign": {"agree": 3, "disagree": 0}, "on_each_pair's_order": {"agree": 3, "disagree": 0}, "mean_difference": 0.0133, "mean_absolute_difference_as_percent_of_the_mean_size": 1.9, "mean_absolute_difference_in_changes_between_members_as_percent_of_their_mean_size": 0.7}, "rev-vdW-DF2 against r²SCAN+rVV10": {"on_each_member's_sign": {"agree": 3, "disagree": 0}, "on_each_pair's_order": {"agree": 3, "disagree": 0}, "mean_difference": 0.133, "mean_absolute_difference_as_percent_of_the_mean_size": 18.8, "mean_absolute_difference_in_changes_between_members_as_percent_of_their_mean_size": 6.2}, "ωB97M-V against r²SCAN+rVV10": {"on_each_member's_sign": {"agree": 3, "disagree": 0}, "on_each_pair's_order": {"agree": 3, "disagree": 0}, "mean_difference": -0.0167, "mean_absolute_difference_as_percent_of_the_mean_size": 2.3, "mean_absolute_difference_in_changes_between_members_as_percent_of_their_mean_size": 1.4}, "RPBE against r²SCAN+rVV10": {"on_each_member's_sign": {"agree": 2, "disagree": 1}, "on_each_pair's_order": {"agree": 3, "disagree": 0}, "mean_difference": 0.683, "mean_absolute_difference_as_percent_of_the_mean_size": 96.2, "mean_absolute_difference_in_changes_between_members_as_percent_of_their_mean_size": 6.3}}}, {"quantity": "the energy for the atom to leave with its ligands, in eV", "methods_and_checks": ["A model of a step in thermal atomic layer etching. Materials and reagents are varied systematically, so this pair needn't be a known or workable etch. Each value is the energy of its equation's right side less the left, so a large positive one is a very unfavourable step. What isn't in square brackets is a gas. Each gas is the one written molecule, though some would condense or form dimers, as those of Al and Ga do strongly. Plane-wave PAW DFT, with no zero-point terms. Learned potentials proposed the structures, r²SCAN+rVV10 converged them, and any other method is a single point on those. RPBE has no dispersion term, so can put a state that dispersion binds, as it does a large adsorbed molecule, far too high. This sort missed our check against the temperatures at which chlorosilanes and TiCl₄ begin to etch fluoride powders, which tests only an order. Over 17 cases, the energy of an atom's whole removal from one flat face in r²SCAN+rVV10 put 28 of 38 like pairs (74%) in the measured order, where the mark was 75% and chance gives 50%. Those cases rest on seven slabs, and no other ligand or sort of surface was tested. With two or more ligands on the atom, one search alone can miss a far lower form. "], "members": [{"member": "1", "note": "[Ga with 1 CH₃COO] → [vacancy] + GaF₂(CH₃COO). In r²SCAN+rVV10 the vacancy can heal by 1.2 eV. The whole face can rebuild to a lower form.", "r²SCAN+rVV10": 5.56, "HSE06-D3(BJ)": 4.96, "rev-vdW-DF2": 4.49, "RPBE": 2.39, "ωB97M-V": 5.53}, {"member": "2", "note": "[Ga with 2 CH₃COO] → [vacancy] + GaF(CH₃COO)₂. By a learned potential, the surface with 2 CH₃COO on its Ga atom and 2 F fewer is metastable by about 0.3 eV. In r²SCAN+rVV10 the vacancy can heal by 1.2 eV. The whole face can rebuild to a lower form.", "r²SCAN+rVV10": 6.07, "HSE06-D3(BJ)": 5.49, "rev-vdW-DF2": 4.93, "RPBE": 2.36, "ωB97M-V": 6.07}, {"member": "3", "note": "[Ga with 3 CH₃COO] → [vacancy] + Ga(CH₃COO)₃. By a learned potential, the surface with 3 CH₃COO on its Ga atom and 3 F fewer is metastable by about 1.2 eV. In r²SCAN+rVV10 the vacancy can heal by 1.2 eV. The whole face can rebuild to a lower form.", "r²SCAN+rVV10": 5.69, "HSE06-D3(BJ)": 5.16, "rev-vdW-DF2": 4.52, "RPBE": 1.55, "ωB97M-V": 5.74}], "agreement": {"margin": 0.03, "all methods but RPBE": {"on_each_member's_sign": {"agree": 3, "disagree": 0}, "on_each_pair's_order": {"agree": 2, "disagree": 0, "too_close_to_tell": 1}}, "all methods": {"on_each_member's_sign": {"agree": 3, "disagree": 0}, "on_each_pair's_order": {"agree": 1, "disagree": 1, "too_close_to_tell": 1}}, "HSE06-D3(BJ) against r²SCAN+rVV10": {"on_each_member's_sign": {"agree": 3, "disagree": 0}, "on_each_pair's_order": {"agree": 3, "disagree": 0}, "mean_difference": -0.57, "mean_absolute_difference_as_percent_of_the_mean_size": 9.9, "mean_absolute_difference_in_changes_between_members_as_percent_of_their_mean_size": 13.7}, "rev-vdW-DF2 against r²SCAN+rVV10": {"on_each_member's_sign": {"agree": 3, "disagree": 0}, "on_each_pair's_order": {"agree": 2, "disagree": 0, "too_close_to_tell": 1}, "mean_difference": -1.13, "mean_absolute_difference_as_percent_of_the_mean_size": 19.5, "mean_absolute_difference_in_changes_between_members_as_percent_of_their_mean_size": 19.6}, "ωB97M-V against r²SCAN+rVV10": {"on_each_member's_sign": {"agree": 3, "disagree": 0}, "on_each_pair's_order": {"agree": 3, "disagree": 0}, "mean_difference": 0.00667, "mean_absolute_difference_as_percent_of_the_mean_size": 0.5, "mean_absolute_difference_in_changes_between_members_as_percent_of_their_mean_size": 15.7}, "RPBE against r²SCAN+rVV10": {"on_each_member's_sign": {"agree": 3, "disagree": 0}, "on_each_pair's_order": {"agree": 1, "disagree": 1, "too_close_to_tell": 1}, "mean_difference": -3.67, "mean_absolute_difference_as_percent_of_the_mean_size": 63.6, "mean_absolute_difference_in_changes_between_members_as_percent_of_their_mean_size": 190.2}}}, {"quantity": "the energy of the whole removal from this site, in eV", "methods_and_checks": ["A model of a step in thermal atomic layer etching. Materials and reagents are varied systematically, so this pair needn't be a known or workable etch. Each value is the energy of its equation's right side less the left, so a large positive one is a very unfavourable step. What isn't in square brackets is a gas. Each gas is the one written molecule, though some would condense or form dimers, as those of Al and Ga do strongly. Plane-wave PAW DFT, with no zero-point terms. Learned potentials proposed the structures, r²SCAN+rVV10 converged them, and any other method is a single point on those. RPBE has no dispersion term, so can put a state that dispersion binds, as it does a large adsorbed molecule, far too high. This sort missed our check against the temperatures at which chlorosilanes and TiCl₄ begin to etch fluoride powders, which tests only an order. Over 17 cases, the energy of an atom's whole removal from one flat face in r²SCAN+rVV10 put 28 of 38 like pairs (74%) in the measured order, where the mark was 75% and chance gives 50%. Those cases rest on seven slabs, and no other ligand or sort of surface was tested. With two or more ligands on the atom, one search alone can miss a far lower form. "], "members": [{"member": "1", "note": "[surface] + CH₃COOH → [vacancy] + GaF₂(CH₃COO) + HF. In r²SCAN+rVV10 the vacancy can heal by 1.2 eV. The whole face can rebuild to a lower form.", "r²SCAN+rVV10": 4.39, "HSE06-D3(BJ)": 3.8, "rev-vdW-DF2": 3.49, "RPBE": 1.85, "ωB97M-V": 4.35}, {"member": "2", "note": "[surface] + 2 CH₃COOH → [vacancy] + GaF(CH₃COO)₂ + 2 HF. In r²SCAN+rVV10 the vacancy can heal by 1.2 eV. The whole face can rebuild to a lower form.", "r²SCAN+rVV10": 4.2, "HSE06-D3(BJ)": 3.65, "rev-vdW-DF2": 3.37, "RPBE": 1.86, "ωB97M-V": 4.19}, {"member": "3", "note": "[surface] + 3 CH₃COOH → [vacancy] + Ga(CH₃COO)₃ + 3 HF. In r²SCAN+rVV10 the vacancy can heal by 1.2 eV. The whole face can rebuild to a lower form.", "r²SCAN+rVV10": 4.09, "HSE06-D3(BJ)": 3.59, "rev-vdW-DF2": 3.31, "RPBE": 2.0, "ωB97M-V": 4.09}], "agreement": {"margin": 0.03, "all methods but RPBE": {"on_each_member's_sign": {"agree": 3, "disagree": 0}, "on_each_pair's_order": {"agree": 3, "disagree": 0}}, "all methods": {"on_each_member's_sign": {"agree": 3, "disagree": 0}, "on_each_pair's_order": {"agree": 0, "disagree": 2, "too_close_to_tell": 1}}, "HSE06-D3(BJ) against r²SCAN+rVV10": {"on_each_member's_sign": {"agree": 3, "disagree": 0}, "on_each_pair's_order": {"agree": 3, "disagree": 0}, "mean_difference": -0.547, "mean_absolute_difference_as_percent_of_the_mean_size": 12.9, "mean_absolute_difference_in_changes_between_members_as_percent_of_their_mean_size": 30.0}, "rev-vdW-DF2 against r²SCAN+rVV10": {"on_each_member's_sign": {"agree": 3, "disagree": 0}, "on_each_pair's_order": {"agree": 3, "disagree": 0}, "mean_difference": -0.837, "mean_absolute_difference_as_percent_of_the_mean_size": 19.8, "mean_absolute_difference_in_changes_between_members_as_percent_of_their_mean_size": 40.0}, "ωB97M-V against r²SCAN+rVV10": {"on_each_member's_sign": {"agree": 3, "disagree": 0}, "on_each_pair's_order": {"agree": 3, "disagree": 0}, "mean_difference": -0.0167, "mean_absolute_difference_as_percent_of_the_mean_size": 0.4, "mean_absolute_difference_in_changes_between_members_as_percent_of_their_mean_size": 13.3}, "RPBE against r²SCAN+rVV10": {"on_each_member's_sign": {"agree": 3, "disagree": 0}, "on_each_pair's_order": {"agree": 0, "disagree": 2, "too_close_to_tell": 1}, "mean_difference": -2.32, "mean_absolute_difference_as_percent_of_the_mean_size": 55.0, "mean_absolute_difference_in_changes_between_members_as_percent_of_their_mean_size": 150.0}}}]}